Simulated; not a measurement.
{"formula": "Pb7Fe7F34", "space_group": "P-1", "property": "electric field gradients and quadrupole couplings", "method": {"name": "r²SCAN+U (U = 2.5 eV on Fe)", "program": "dft", "known_error": "In our tests on 74 crystals, none a known magnet or with a U, 83 quadrupole couplings lay typically 10% from the measured ones, but small ones can be far off, and in four salts with nearly degenerate d orbitals Fe's Mössbauer splittings were mostly 1.6 to 3 times too large."}, "notes": ["The gradients are for atoms at rest. Vzz is the tensor's principal value of largest size. A site's number counts its element's sites in the structure's order.", "Spin–orbit coupling is left out, which can move the gradients at and beside Pb. In our tests it moved some heavy elements' by next to nothing, and Bi's in Bi₂Se₃ by over half.", "We haven't compared a gradient at Pb1, Pb2, Pb3 and Pb4 with measurement, so the known error doesn't cover it.", "The gradients are those of the magnetic state, whose order, uneven filling of the orbitals or slight distortion can give a site a gradient or an asymmetry that the structure's symmetry forbids. Where it makes a site's atoms differ, the largest is given.", "The remaining notes are on the crystal's structure and ground state.", "In our tests on five chlorides and bromides, the gap in r²SCAN with a U was up to 1.5 eV too narrow. We have tested no fluoride, whose gap may be several eV too narrow.", "r²SCAN+U can choose the wrong magnetic order, or give one to a crystal that really has none.", "With a U, an order of the d orbitals can distort a crystal far more than it really does."], "caution": "Some of these results are doubtful; see the notes after them.", "values": {"sites": {"Pb1": {"Vzz_1e21_V_per_m2": -13.4, "asymmetry": 0.49}, "Pb2": {"Vzz_1e21_V_per_m2": -4.8, "asymmetry": 0.08}, "Pb3": {"Vzz_1e21_V_per_m2": -9.37, "asymmetry": 0.58}, "Pb4": {"Vzz_1e21_V_per_m2": -9.04, "asymmetry": 0.46}, "Fe1": {"Vzz_1e21_V_per_m2": 17.3, "asymmetry": 0.24}, "Fe2": {"Vzz_1e21_V_per_m2": -3.04, "asymmetry": 0.47}, "Fe3": {"Vzz_1e21_V_per_m2": -2.98, "asymmetry": 0.39}, "Fe4": {"Vzz_1e21_V_per_m2": 0.75, "asymmetry": 0.95}, "F1": {"Vzz_1e21_V_per_m2": 5.4, "asymmetry": 0.36, "Vzz_axis": "towards a neighbouring Fe"}, "F2": {"Vzz_1e21_V_per_m2": -5.68, "asymmetry": 0.91, "Vzz_axis": "at 80° to its shortest bond (to Fe)"}, "F3": {"Vzz_1e21_V_per_m2": 5.63, "asymmetry": 0.5, "Vzz_axis": "towards a neighbouring Fe"}, "F4": {"Vzz_1e21_V_per_m2": -5.5, "asymmetry": 0.9, "Vzz_axis": "at 79° to its shortest bond (to Fe)"}, "F5": {"Vzz_1e21_V_per_m2": 6.75, "asymmetry": 0.73, "Vzz_axis": "towards a neighbouring Fe"}, "F6": {"Vzz_1e21_V_per_m2": 7.45, "asymmetry": 0.67, "Vzz_axis": "towards a neighbouring Fe"}, "F7": {"Vzz_1e21_V_per_m2": 6.95, "asymmetry": 0.63, "Vzz_axis": "towards a neighbouring Fe"}, "F8": {"Vzz_1e21_V_per_m2": 7.74, "asymmetry": 0.53, "Vzz_axis": "towards a neighbouring Fe"}, "F9": {"Vzz_1e21_V_per_m2": 6.59, "asymmetry": 0.29, "Vzz_axis": "at 14° to its shortest bond (to Fe)"}, "F10": {"Vzz_1e21_V_per_m2": 8.63, "asymmetry": 0.09, "Vzz_axis": "towards a neighbouring Fe"}, "F11": {"Vzz_1e21_V_per_m2": -5.58, "asymmetry": 0.46, "Vzz_axis": "at 78° to its shortest bond (to Fe)"}, "F12": {"Vzz_1e21_V_per_m2": 9.73, "asymmetry": 0.12, "Vzz_axis": "at 20° to its shortest bond (to Fe)"}, "F13": {"Vzz_1e21_V_per_m2": 8.17, "asymmetry": 0.25, "Vzz_axis": "at 12° to its shortest bond (to Fe)"}, "F14": {"Vzz_1e21_V_per_m2": 8.05, "asymmetry": 0.42, "Vzz_axis": "towards a neighbouring Fe"}, "F15": {"Vzz_1e21_V_per_m2": 9.51, "asymmetry": 0.25, "Vzz_axis": "at 20° to its shortest bond (to Fe)"}, "F16": {"Vzz_1e21_V_per_m2": 4.85, "asymmetry": 0.48, "Vzz_axis": "towards a neighbouring Fe"}, "F17": {"Vzz_1e21_V_per_m2": 4.81, "asymmetry": 0.74, "Vzz_axis": "towards a neighbouring Fe"}}}, "structure": {"cell": {"a": 7.637, "b": 9.897, "c": 9.918, "alpha": 69.02, "beta": 79.93, "gamma": 79.88}, "sites": [["Pb", "1a", 0, 0, 0], ["Pb", "2i", 0.0962, 0.7389, 0.7423], ["Pb", "2i", 0.2934, 0.1613, 0.5448], ["Pb", "2i", 0.2982, 0.548, 0.1597], ["Fe", "1h", 0.5, 0.5, 0.5], ["Fe", "2i", 0.1984, 0.8639, 0.3505], ["Fe", "2i", 0.1994, 0.3544, 0.8619], ["Fe", "2i", 0.4648, 0.1663, 0.1642], ["F", "2i", 0.0026, 0.0088, 0.2605], ["F", "2i", 0.0114, 0.4925, 0.7583], ["F", "2i", 0.018, 0.2532, 0.0137], ["F", "2i", 0.0202, 0.7542, 0.4952], ["F", "2i", 0.1834, 0.7784, 0.2089], ["F", "2i", 0.1901, 0.489, 0.9639], ["F", "2i", 0.1953, 0.2097, 0.7782], ["F", "2i", 0.1957, 0.9657, 0.4827], ["F", "2i", 0.2279, 0.2505, 0.2469], ["F", "2i", 0.2979, 0.897, 0.9], ["F", "2i", 0.3202, 0.428, 0.4221], ["F", "2i", 0.3734, 0.9832, 0.2105], ["F", "2i", 0.3742, 0.4581, 0.7136], ["F", "2i", 0.3898, 0.7221, 0.4383], ["F", "2i", 0.3937, 0.2321, 0.9704], ["F", "2i", 0.4628, 0.6443, 0.8796], ["F", "2i", 0.4674, 0.8934, 0.6432]], "relaxed_in": "r²SCAN+U (U = 2.5 eV on Fe)", "starting_structure": "a measured one from the Crystallography Open Database"}, "ground_state": {"method": "r²SCAN+U", "program": "dft", "energy_above_hull_meV_per_atom": 4, "magnetic_order": "ferrimagnetic", "kind_of_order_is_decided_in_this_method": false}, "notes_on_the_results": {"notes": ["By Löwdin's projections, F10's p orbital along the axis of Vzz holds 1.81 electrons, and the two across it 1.93 each on average; F12's p orbital along the axis of Vzz holds 1.83 electrons, and the two across it 1.94 each on average; F15's p orbital along the axis of Vzz holds 1.83 electrons, and the two across it 1.94 each on average. These counts move charge from anions to cations, so they compare only between sites with like neighbours, and to about 0.03 electron. In our tests an imbalance of under 0.2 electron followed the gradient poorly.", "Where the asymmetry is near 1, Vzz's sign and axis say little.", "The remaining notes are on the crystal's structure and ground state.", "The crystal's relaxation began in space group C2/m with 48 atoms in the primitive cell, and didn't keep that symmetry.", "The magnetic order is undecided, since the lowest states are too close to rank with confidence.", "The electrons with a U may settle in several states, and this is the lowest that a search found in this cell."]}, "run_times": {"this_property": ["r²SCAN+U single point with electric field gradients (48 atoms, 64 k-points, spin-polarised): 3.1 min on 16 vCPUs (AMD EPYC).", "r²SCAN+U single point (48 atoms, 64 k-points, spin-polarised): 4.2 min on 16 vCPUs (AMD EPYC).", "Together these used 2.0 vCPU-hours."]}}